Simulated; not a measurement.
{"title": "On CuCl₂(001), one Cu atom takes 2 CO", "sort": "ligand addition", "process": "A model of a step in thermal atomic layer etching. Materials and reagents are varied systematically, so this pair needn't be a known or workable etch.", "surface": "CuCl₂(001). The reacting atom is one of the top Cu atoms, chosen for its low coordination. It starts with 4 Cl as neighbours, of which no Cl is terminal.", "notation": "Each energy is that of its equation's right side less the left, so it's negative where energy is released. What isn't in square brackets is a gas.", "series": [{"series": "On chlorides, heavier halides and chlorinated surfaces, a metal atom takes 2 CO", "what_changes": "the surface", "here": "CuCl₂(001)"}, {"series": "On CuCl₂(001), one Cu atom takes 2 of a neutral base", "what_changes": "the ligand", "here": "CO"}, {"series": "On CuCl₂(001), one Cu atom takes one CO after another", "what_changes": "their number", "here": 2}], "method": {"slab": "The slab was cut from the crystal, at r²SCAN+rVV10's lattice, as a stoichiometric and nonpolar one whose ending the learned potential PET-MAD chose. Both its sides were relaxed in r²SCAN+rVV10 before its lowest atoms were held. Its ions start in high spin, all parallel. The searches for lower electronic states keep that order, and no Hubbard U is used. For this record DFT relaxed all but the 30 held atoms of the slab's 90 (Cu₃₀Cl₆₀), in a periodic cell of 13.04 by 13.04 Å at 101° (1.67 nm²) that is 27.5 Å high.", "dft": "Plane-wave PAW DFT in our DFT code, with a cutoff of 570 eV (around which the plane waves fade out), the Γ point alone, Gaussian smearing of 0.02 eV and a dipole correction. Each gas is one molecule in a box, at the same cutoff. Structures were converged on r²SCAN+rVV10's own forces, to 0.03 eV/Å unless a doubt says otherwise, by our optimiser, in which a learned potential only chooses the next point. Each energy is then a single point with a search for lower electronic states, magnetic ones included. The values in HSE06-D3(BJ), rev-vdW-DF2 and RPBE are such single points on r²SCAN+rVV10's structures, and not those methods' own minima or saddles. RPBE has no dispersion term, so can put a state that dispersion binds, as it does a large adsorbed molecule, far too high.", "search": "Each changed surface was searched with the potential PET-MAD-S 1.6, learned from r²SCAN without spin, with D3(BJ) added, in 144 to 480 relaxations from random starts, short hot dynamics, ligands placed anew and hops of anions. The lowest forms were then annealed and ranked again by a second learned potential, for further starts. Only forms in which every ligand is whole and bonded to the reacting atom, and no other metal atom has moved by over 1.6 Å, were counted. Those counts include a deeper search, from new starts and with more moves of anions, for the surface with 2 CO on its Cu atom and the surface without its Cu atom and 2 Cl. The vacancy was also searched without the limit on moves, which gained 0.1 eV at most. More starts were then made from these states' forms and their relatives' (with other ligands, or more or fewer, on this slab or a like one), and most were first relaxed and ranked with a second learned potential. Such a start led DFT to the given form of [the surface with 1 CO on its Cu atom]. This record's counts and times leave out that ranking, and the starts that weren't kept. Molecules' shapes and spins were searched with the learned potential OrbMol-v2. DFT relaxed the lowest one or few of each, and its own lowest is given. A lower form may exist.", "crystal": "The bulk crystal is CuCl₂ in the space group C2/m, relaxed in r²SCAN+rVV10, with a 7×7×4 mesh of k-points. It starts as a ferromagnet, and its largest moment in μB ends at 0.7 in HSE06-D3(BJ), 0.5 in RPBE, 0.5 in rev-vdW-DF2 and 0.6 in r²SCAN+rVV10."}, "known_errors": ["This sort of step hasn't been checked against measurements on surfaces.", "A search with twice the effort and another seed led DFT to a form of one of the changed surfaces over 0.1 eV lower in 11 of 46 repeated cases (by up to 1.33 eV). Those repeats were made without any deeper search. On halides, slabs with 1.5 to 2.1 times the atoms changed 12 cases' energies by 0.076 eV on average (2.1% of their mean size), and by at most 0.22. VASP, on the same structures and where it found the same total moments, changed 26 cases' energies by 0.035 eV on average (1.3% of their mean size), and by at most 0.18. A finer k-mesh changed 24 cases' energies by 0.007 eV on average (0.2% of their mean size), and by at most 0.08.", "With two or more ligands on the atom, one search alone can miss a far lower form. ", "Molecules and crystals passed our check of the changes between like cases, against measured or tabulated enthalpies, which include the vibrations that these energies lack. r²SCAN+rVV10's mean errors, with their shares of the enthalpies' mean size, were 0.17 eV (5%) for 19 sublimations of halides, 0.10 eV (9%) for 13 gaseous dimers and adducts, 0.31 eV (33%) for 9 gas reactions that each exchange two to four F for Cl (half of it from InF₃ alone) and 0.33 eV (35%) for 4 reactions that form gaseous acetylacetonates. In the first two groups its values mostly lie above the enthalpies. On r²SCAN+rVV10's structures the four shares were 4, 8, 50 and 52% in HSE06-D3(BJ); 11, 10, 39 and 46% in rev-vdW-DF2; 43, 42, 41 and 53% in RPBE; 4, 5, 35 and 24% in ωB97M-V.", "Energies are electronic ones, extrapolated to no smearing, with no zero-point, thermal or entropy terms and no spin–orbit coupling. They hold for this slab and coverage, and the slab's size wasn't varied for this case.", "These are differences between minima. No barrier was calculated, nor any decomposition of the ligands, and each gas is the one written molecule, though some would condense or form larger ones."], "doubts": ["Some of these results are doubtful; see the notes after them."], "values": [{"quantity": "energy to take up the last ligand", "definition": "[the surface with 1 CO on its Cu atom] + CO → [the surface with 2 CO on its Cu atom]", "eV": {"r²SCAN+rVV10": -0.23, "HSE06-D3(BJ)": 0.62}}, {"quantity": "energy for the atom to leave with its ligands", "definition": "[the surface with 2 CO on its Cu atom] → [the surface without its Cu atom and 2 Cl] + CuCl₂(CO)₂", "eV": {"r²SCAN+rVV10": 2.0, "HSE06-D3(BJ)": 1.39, "rev-vdW-DF2": 2.05}}, {"quantity": "energy for the atom to leave as its plain halide", "definition": "[the starting surface] → [the surface without its Cu atom and 2 Cl] + CuCl₂", "eV": {"r²SCAN+rVV10": 3.57, "HSE06-D3(BJ)": 3.71, "rev-vdW-DF2": 2.79, "RPBE": 1.26}, "agreement": "The 3 methods with dispersion agree on the sign, and span 0.92 eV, or 26% of r²SCAN+rVV10's value. RPBE, without dispersion, has the same sign as r²SCAN+rVV10."}, {"quantity": "energy of the whole removal from this site", "definition": "[the starting surface] + 2 CO → [the surface without its Cu atom and 2 Cl] + CuCl₂(CO)₂", "eV": {"r²SCAN+rVV10": 2.29, "HSE06-D3(BJ)": 2.74, "rev-vdW-DF2": 1.78, "RPBE": 0.65}, "agreement": "The 3 methods with dispersion agree on the sign, and span 0.96 eV, or 42% of r²SCAN+rVV10's value. RPBE, without dispersion, has the same sign as r²SCAN+rVV10."}, {"quantity": "energy of the whole removal from the bulk crystal", "definition": "[one Cu atom's share of the bulk crystal] + 2 CO → CuCl₂(CO)₂", "eV": {"r²SCAN+rVV10": 0.74, "HSE06-D3(BJ)": 1.14, "rev-vdW-DF2": 0.55, "RPBE": -0.07}, "agreement": "The 3 methods with dispersion agree on the sign, and span 0.59 eV, or 80% of r²SCAN+rVV10's value. RPBE, without dispersion, has the opposite sign to r²SCAN+rVV10."}], "notes": ["In 4 of the slabs the program warned of a lower magnetic state than the order that is kept.", "For the surface with 1 CO on its Cu atom, a form whose total moment is 2 μB smaller lies only 0.06 eV higher in r²SCAN+rVV10. The other methods didn't calculate it.", "With 2 CO, the Cu atom has moved 3.1 Å from its site, and is already partly removed.", "In RPBE and rev-vdW-DF2 a slab has next to no gap where r²SCAN+rVV10 gives it one, so those values are less sure.", "In r²SCAN+rVV10 the first CO's uptake costs 0.53 eV. So the state with one may be a forced one, or have a lower form, which makes the second's uptake look stronger.", "HSE06-D3(BJ)'s values are less sure, since the program warned of the surface with 1 CO on its Cu atom and the surface without its Cu atom and 2 Cl (lower energy magnetic state).", "rev-vdW-DF2's values are less sure, since the program warned of the starting surface, the surface with 1 CO on its Cu atom, the surface with 2 CO on its Cu atom, the surface without its Cu atom and 2 Cl and CuCl₂ (lower energy magnetic state, fractionally occupied shell).", "RPBE's values are less sure, since the program warned of the starting surface, the surface with 1 CO on its Cu atom, the surface with 2 CO on its Cu atom, the surface without its Cu atom and 2 Cl and CuCl₂ (lower energy magnetic state, changed order, unconfirmed state, changed orbitals)."], "states": {"about": "All of these are r²SCAN+rVV10's, unless a key names another method. An atom's number is its place in the cell, and a bonded neighbour is any atom within about 1.3 times the sum of the covalent radii. Atoms' moments are Hirshfeld's. A slab's gap and edges are those of the whole thin slab at its k-points, surface states and underside included, so they aren't the material's own. Where a molecule has no bound empty level, its LUMO is a state of its box. The dipole is the whole cell's, and is positive where its positive end is on top. Numbers differ from state to state. Positions are those of the reacting atom, its ligands and their bonded neighbours, or of the atoms around a vacancy, with the vacuum along +z.", "each": [{"state": "the starting surface", "formula": "Cu₃₀Cl₆₀", "bonded_neighbours_Å": {"Cu22": "Cl46 2.28, Cl54 2.28, Cl73 2.28, Cl81 2.28"}, "bonds_that_tie_it_to_the_surface_Å": {"Cu22": [2.28, 2.28, 2.28, 2.28]}, "bader_charges_e": {"Cu22": 1.01}, "moments_muB": {"cell": 30.0, "Cu22": 0.58, "sizes on the other Cu": "0.58 to 0.58"}, "gap_eV": {"r²SCAN+rVV10": 0.87, "HSE06-D3(BJ)": 2.53}, "band_edges_from_the_vacuum_eV": {"r²SCAN+rVV10": {"highest_filled": -7.12, "lowest_empty": -6.25}, "HSE06-D3(BJ)": {"highest_filled": -7.99, "lowest_empty": -5.46}}, "dipole_e_Å": 0.0, "positions_Å": "Cu22 5.84 7.99 13.11; Cl46 7.50 8.77 11.75; Cl54 5.40 6.21 11.75; Cl73 6.27 9.77 14.47; Cl81 4.18 7.21 14.47"}, {"state": "the surface with 1 CO on its Cu atom", "formula": "Cu₃₀COCl₆₀", "other_starts_relaxed_by_dft_lie_higher_by_eV": [0.06], "bonded_neighbours_Å": {"Cu22": "C91 1.94, Cl46 2.28, Cl73 2.29, Cl55 2.37, Cl81 2.46"}, "bonds_that_tie_it_to_the_surface_Å": {"Cu22": [2.28, 2.29, 2.37, 2.46]}, "ligands'_bonds_to_metal_atoms_Å": ["CO: C91–Cu22 1.94"], "rise_from_its_starting_place_Å": 1.44, "bader_charges_e": {"Cu22": 1.01, "C91": 1.19, "sum over the ligands": 0.06}, "moments_muB": {"cell": 30.0, "Cu22": 0.55, "sizes on the other Cu": "0.57 to 0.60"}, "gap_eV": {"HSE06-D3(BJ)": 2.02}, "dipole_e_Å": 0.45}, {"state": "the surface with 2 CO on its Cu atom", "formula": "Cu₃₀C₂O₂Cl₆₀", "bonded_neighbours_Å": {"Cu22": "C91 1.86, C93 1.87, Cl81 2.30, Cl55 2.39"}, "bonds_that_tie_it_to_the_surface_Å": {"Cu22": [2.3, 2.39]}, "ligands'_bonds_to_metal_atoms_Å": ["CO: C91–Cu22 1.86", "CO: C93–Cu22 1.87"], "rise_from_its_starting_place_Å": 2.87, "bader_charges_e": {"Cu22": 0.79, "C91": 1.12, "C93": 1.12, "sum over the ligands": -0.07}, "moments_muB": {"cell": 28.0, "Cu22": 0.05, "sizes on the other Cu": "0.25 to 0.59"}, "gap_eV": {"r²SCAN+rVV10": 0.12, "HSE06-D3(BJ)": 0.61}, "band_edges_from_the_vacuum_eV": {"r²SCAN+rVV10": {"highest_filled": -6.46, "lowest_empty": -6.33}, "HSE06-D3(BJ)": {"highest_filled": -7.27, "lowest_empty": -6.65}}, "dipole_e_Å": 0.61, "positions_Å": "Cu22 5.99 6.89 15.98; Cl55 7.82 6.31 14.56; Cl81 4.16 7.17 14.61; C91 6.57 8.40 16.90; O92 6.95 9.21 17.58; C93 5.63 5.39 17.04; O94 5.36 4.59 17.78"}, {"state": "CO", "formula": "CO", "bader_charges_e": {"C1": 1.21}}, {"state": "the surface without its Cu atom and 2 Cl", "formula": "Cu₂₉Cl₅₈", "other_starts_relaxed_by_dft_lie_higher_by_eV": [0.18, 0.59], "bonded_neighbours_Å": {"Cl53": "Cu24 2.13, Cu10 2.65", "Cl45": "Cu18 2.13, Cu6 2.65", "Cu24": "Cl53 2.13, Cl84 2.23, Cl61 2.26, Cl81 2.55", "Cu18": "Cl45 2.13, Cl69 2.23, Cl39 2.26, Cl70 2.55", "Cu10": "Cl54 2.27, Cl51 2.28, Cl62 2.29, Cl59 2.32, Cl53 2.65", "Cu6": "Cl54 2.27, Cl51 2.28, Cl46 2.29, Cl43 2.32, Cl45 2.65"}, "moments_muB": {"cell": 29.0, "sizes on the other Cu": "0.57 to 0.59"}, "gap_eV": {"r²SCAN+rVV10": 0.5, "HSE06-D3(BJ)": 2.05}, "dipole_e_Å": 0.07, "positions_Å": "Cu6 9.26 7.32 13.03; Cu10 7.19 4.78 13.03; Cu18 7.91 10.75 12.78; Cu24 3.55 5.42 12.78; Cl45 7.45 8.87 11.88; Cl53 5.30 6.25 11.88"}, {"state": "CuCl₂(CO)₂", "formula": "CuC₂O₂Cl₂", "bonded_neighbours_Å": {"Cu1": "C6 1.91, C4 1.91, Cl2 2.19, Cl3 2.19"}, "bader_charges_e": {"Cu1": 0.96, "Cl2": -0.52, "Cl3": -0.52, "C4": 1.18, "C6": 1.18}, "moments_muB": {"molecule": 1.0, "Cu1": 0.47, "Cl2": 0.2, "Cl3": 0.2}, "homo_lumo_gap_eV": {"r²SCAN+rVV10": 1.22, "HSE06-D3(BJ)": 2.75}, "positions_Å": "Cu1 9.52 8.15 8.20; Cl2 10.01 9.41 6.48; Cl3 9.05 6.21 9.09; C4 11.31 8.15 8.86; O5 12.39 8.04 9.12; C6 7.70 8.75 8.25; O7 6.61 8.99 8.15"}, {"state": "CuCl₂", "formula": "CuCl₂", "bonded_neighbours_Å": {"Cu1": "Cl2 2.03, Cl3 2.03"}, "bader_charges_e": {"Cu1": 0.87, "Cl3": -0.43}, "moments_muB": {"molecule": 1.0, "Cu1": 0.49, "Cl2": 0.26, "Cl3": 0.26}}]}, "notes_on_the_results": {"doubts": ["In the surface with 2 CO on its Cu atom Cu22 has lost its one unpaired spin, so it has gained or lost an electron, which the equation doesn't show.", "In the surface with 2 CO on its Cu atom the gap has closed, or nearly, so electrons have probably moved in a way that this functional and cell describe poorly."]}, "run_times": ["r²SCAN+rVV10 relaxation in our DFT code, with the learned potential PET-MAD choosing the steps, 11 runs (87 to 94 atoms): 189 to 583 s each on 16 vCPUs (AMD EPYC, AMD EPYC 9755).", "r²SCAN+rVV10 single point in our DFT code, with a search for lower electronic states, 11 runs (87 to 94 atoms): 120 to 346 s each on 16 vCPUs (AMD EPYC, AMD EPYC 9755).", "search for low forms with the learned potential PET-MAD and D3(BJ), 7 runs (87 to 94 atoms): 907 to 1,837 s each on 16 vCPUs (AMD EPYC).", "search for low forms with the learned potential PET-MAD and D3(BJ) (90 atoms): 885 s on 32 vCPUs (Intel Xeon).", "rev-vdW-DF2 single point in our DFT code, with a search for lower electronic states, 5 runs (87 to 94 atoms): 92 to 520 s each on 16 vCPUs (AMD EPYC, AMD EPYC 9755).", "RPBE single point in our DFT code, with a search for lower electronic states, 5 runs (87 to 94 atoms): 75 to 471 s each on 16 vCPUs (AMD EPYC, AMD EPYC 9755).", "HSE06-D3(BJ) single point in our DFT code, with a search for lower electronic states, 4 runs (87 to 94 atoms): 19 to 34 s each on one H200.", "anneals by molecular dynamics, and relaxations with a learned potential, and not DFT, 4 runs (87 to 94 atoms): 67 to 106 s each on one shared H100.", "HSE06-D3(BJ) single point in our DFT code, with a search for lower electronic states (92 atoms): 24 s on one H100.", "search for a molecule's low forms with the learned potential OrbMol-v2, 3 runs (3 to 7 atoms): 7 to 32 s each on 8 vCPUs (AMD EPYC).", "r²SCAN+rVV10 relaxation of a molecule in our DFT code, with the learned potential OrbMol-v2 choosing the steps, 3 runs (2 to 7 atoms): 11 to 120 s each on 16 vCPUs (AMD EPYC).", "r²SCAN+rVV10 single point of a molecule in our DFT code, with a search for lower electronic states, 2 runs (2 to 3 atoms): 36 to 78 s each on 8 vCPUs (AMD EPYC).", "rev-vdW-DF2 single point of a molecule in our DFT code, with a search for lower electronic states, 2 runs (2 to 3 atoms): 18 to 66 s each on 8 vCPUs (AMD EPYC).", "RPBE single point of a molecule in our DFT code, with a search for lower electronic states, 2 runs (2 to 3 atoms): 11 to 74 s each on 8 vCPUs (AMD EPYC).", "HSE06-D3(BJ) single point of a molecule in our DFT code, with a search for lower electronic states (2 atoms): 18 s on 8 vCPUs (AMD EPYC).", "ωB97M-V single point of a molecule in our DFT code, with a search for lower electronic states (2 atoms): 92 s on 8 vCPUs (AMD EPYC).", "r²SCAN+rVV10 single point of a molecule in our DFT code, with a search for lower electronic states (7 atoms): 49 s on 16 vCPUs (AMD EPYC).", "rev-vdW-DF2 single point of a molecule in our DFT code, with a search for lower electronic states (7 atoms): 30 s on 16 vCPUs (AMD EPYC).", "RPBE single point of a molecule in our DFT code, with a search for lower electronic states (7 atoms): 17 s on 16 vCPUs (AMD EPYC).", "HSE06-D3(BJ) single point of a molecule in our DFT code, with a search for lower electronic states, 2 runs (3 to 7 atoms): 9 to 17 s each on one H200.", "ωB97M-V single point of a molecule in our DFT code, with a search for lower electronic states, 2 runs (3 to 7 atoms): 17 to 19 s each on one H200.", "r²SCAN+rVV10 single point of the bulk crystal in our DFT code, with a search for lower electronic states (3 atoms): 8 s on 16 vCPUs (AMD EPYC).", "rev-vdW-DF2 single point of the bulk crystal in our DFT code, with a search for lower electronic states (3 atoms): 7 s on 16 vCPUs (AMD EPYC).", "RPBE single point of the bulk crystal in our DFT code, with a search for lower electronic states (3 atoms): 7 s on 16 vCPUs (AMD EPYC).", "HSE06-D3(BJ) single point of the bulk crystal in our DFT code, with a search for lower electronic states (3 atoms): 12 s on one H100."]}